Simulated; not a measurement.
{"formula": "InAsSe", "space_group": "Pnma", "property": "band gap under pressure", "method": {"name": "r²SCAN+rVV10, from cells of slightly less and more volume with the shape and atoms relaxed, at 0 K", "program": "dft", "known_error": "In our tests of r²SCAN on nine mostly stiff crystals without moments, the gap's dE/d ln V was on average 1.0 eV from the measured one and its dE/dP 7 meV per GPa, though a soft crystal's error per GPa can be many times that."}, "notes": ["Its molecules, chains or layers are only weakly bound to one another, so the modulus, and any slope per GPa, is rough."], "caution": "Some of these results are doubtful; see the notes after them.", "structure": {"cell": {"a": 7.496, "b": 3.895, "c": 11.003}, "sites": [["In", "4c", 0.1605, 0.25, 0.0845], ["As", "4c", 0.0074, 0.25, 0.4242], ["Se", "4c", 0.0491, 0.25, 0.8461]], "relaxed_in": "r²SCAN+rVV10", "starting_structure": "a calculated one from the Alexandria database"}, "values": {"gap_slope_with_pressure_meV_per_GPa": -37.8, "gap_slope_with_log_volume_eV": 0.76, "least_direct_gap_slope_with_log_volume_eV": 0.99, "hydrostatic_bulk_modulus_GPa": 20.1}, "ground_state": {"method": "r²SCAN+rVV10", "program": "dft", "energy_above_hull_meV_per_atom": 41, "band_gap_eV": 0.91, "magnetic_order": "none"}, "notes_on_the_results": {"notes": ["With 2% less and more volume (steps of 0.02 in ln V), and the shape and atoms relaxed, the pressure changes by +0.43 and −0.37 GPa, which is a bulk modulus of 20.1 GPa. Each 1% of volume changes a by 0.36%, b by 0.05% and c by 0.58%.", "The r²SCAN+rVV10 gap changes by −16 meV when squeezed and by +15 meV when stretched, so dE/d ln V is 0.76 eV and dE/dP is −37.8 meV per GPa.", "The least direct gap changes by −22 meV when squeezed and by +18 meV when stretched, so its dE/d ln V is 0.99 eV and its dE/dP is −49.1 meV per GPa.", "A slope of under 1 eV in the volume is within the method's error, so even its sign is unsure.", "The remaining notes are on the crystal's structure and ground state.", "At its size, the gap in r²SCAN+rVV10 is typically 20 to 40% too narrow, by our tests, and can be under half the real one."]}, "run_times": {"this_property": ["r²SCAN+rVV10 relaxation in a fixed cell, 6 runs (12 atoms, 120 k-points): from 11 s (1 step) to 38 s (6 steps) on 16 vCPUs (AMD EPYC), summing to 2.3 min.", "r²SCAN+rVV10 single point with band energies, 3 runs (12 atoms, 72 k-points, bands at 41 k-points): 8 to 10 s each on 16 vCPUs (AMD EPYC), summing to 28 s.", "Together these used 44 vCPU-minutes."]}}